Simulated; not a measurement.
{"formula": "Mg4Ni", "space_group": "Ibam", "property": "plasma frequency and Fermi velocity", "method": {"name": "r²SCAN", "program": "The DFT code and BoltzTraP2 26.3.1", "known_error": "In our tests on 28 metals, its plasma frequencies missed the measured ones by 13% in the median and were mostly too high, most of all in the magnets Fe and FeSn, at 1.7 and 2.6 times the measured."}, "notes": ["BoltzTraP2 interpolated the bands from 3449 irreducible k-points. The sums over the Fermi surface are at 300 K, without spin–orbit coupling. The plasma frequency is Drude's, unscreened. All electrons are taken to have one mean free path λ, which isn't calculated. Correlations that make electrons heavier are left out."], "values": {"plasma_frequency_eV": 5.07, "rms_fermi_velocity_1e5_m_per_s": 7.39, "resistivity_times_mean_free_path_1e-16_ohm_m2": 15.1, "lowest_plasma_frequency_eV": 4.27, "highest_plasma_frequency_eV": 5.99, "resistivity_times_mean_free_path_along_best_axis_1e-16_ohm_m2": 11.4, "resistivity_times_mean_free_path_along_worst_axis_1e-16_ohm_m2": 21.1}, "structure": {"cell": {"a": 5.997, "b": 12.497, "c": 5.206}, "sites": [["Mg", "8j", 0.1491, 0.172, 0], ["Mg", "8j", 0.1711, 0.4191, 0], ["Ni", "4a", 0, 0, 0.25]], "relaxed_in": "r²SCAN", "starting_structure": "a calculated one from the Alexandria database"}, "ground_state": {"method": "r²SCAN", "program": "dft", "energy_above_hull_meV_per_atom": 21, "magnetic_order": "none"}, "notes_on_the_results": {"notes": ["The plasma frequency is 5.99 eV along a, 4.80 along b and 4.27 along c, with a root mean square of 5.07. On their own k-mesh, these sums have 0.35 states per eV and atom at the Fermi level.", "The resistivity times λ is 11.4 × 10⁻¹⁶ Ω m² along a, 15.7 along b and 21.1 along c, with a harmonic mean of 15.1."]}, "run_times": {"this_property": ["r²SCAN single point with band energies, 10 runs (10 atoms, 240 k-points): from 6 s (bands at 77 k-points) to 32 s (bands at 1,725 k-points) on 16 vCPUs (AMD EPYC), summing to 2.9 min.", "BoltzTraP2, band interpolation and Boltzmann transport, 4 runs (10 atoms, 6 bands): from 9 s (77 irreducible k-points) to 17 s (1,268 irreducible k-points) on 4 vCPUs (Intel Xeon), summing to 46 s.", "BoltzTraP2, band interpolation and Boltzmann transport (10 atoms, 6 bands, 3,449 irreducible k-points): 38 s on 32 vCPUs (AMD EPYC).", "Together these used 70 vCPU-minutes."]}}